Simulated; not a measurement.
{"fragment": "Si3H8", "formula": "Si3H8", "covered_by": "Cl*, 14 in the cell, or 8.8 a nm²", "face": "MnP-type RhSi(011)", "about": "Part of a network of reactions for the thermal atomic layer deposition of RhSi on itself. The slab was cut from the crystal at rev-vdW-DF2's lattice (a = 5.570, b = 3.107, c = 6.393 Å), and is 7.0 Å thick, with its lowest 50% of atoms held and Si outermost. In rev-vdW-DF2 it had the lowest surface energy of 38 endings of 9 low-index faces that aren't polar, each in its smallest cell, at chemical potentials midway between those of the film's equilibria with its two neighbouring solids. In rev-vdW-DF2's tests of this slab with Cl, CO and an adatom, a finer k-mesh than the energies' moved an energy of adsorption by up to 0.02 eV (1.2%), and more held layers by 0.05 eV (3.8%), where the percentages are of those energies' mean size. The film is taken to be this form of the crystal, though it may grow in another, or be amorphous.", "method": "Plane-wave PAW DFT in our DFT code. rev-vdW-DF2 made the structures and vibrations, from starts that learned potentials proposed, and r²SCAN+rVV10, optB88-vdW and RPBE are single points on those structures. optB88-vdW is close kin to rev-vdW-DF2, so their agreement shows little. RPBE has no dispersion, so it binds large fragments too weakly, to the slab and to each other. A star marks what is adsorbed. Energies are electronic, with no zero-point energy unless they say so. PET-MAD ran with D3 dispersion. The slab is Rh48Si48, with its lowest 48 atoms held, in a cell of 1.58 nm² by 27.5 Å, with a dipole correction. Its k-mesh is 2×2 shifted for structures and 2×2 shifted for energies, which are extrapolated from a Gaussian smearing of 0.2 eV. Each energy had a search for lower electronic states. rev-vdW-DF2's also tested for a magnet, and the other methods have spin only where it found one. In a bond or a structure the slab's atoms are marked (s) and the layer's (l), and z is from the slab's highest atom under the layer alone. Atoms count as bonded within 1.22 times the sum of their covalent radii plus 0.1 Å, and hollows of different stacking aren't told apart. Wavenumbers are with the slab held still, so by the reduced mass the stretch of a bond to one of its atoms is too low, by up to about half where that atom is much the lighter. The layer is held still too, so the stretch of a heavy atom's bond to one of its light atoms can be several times too low. The layer's copies are spectators, and whatever the equation names is added to them. Every structure has that same count, which stay whole on the slab but are arranged anew, and its energy is taken against the layer alone, as its own search arranged it, which needn't be the lowest way. What is added can squeeze the spectators into the rest of a small cell, which can cost more than on a wide face at this coverage. Only a metal atom that is added, bare or in a complex, may bond to spectators, and not if one of its ligands is their like. Any other bond to one counts as another species, and so as another step. Whether such a layer would form, or last at a process's temperature, isn't tested here.", "the_layer_alone_in_rev-vdW-DF2": {"copies_by_their_bonds": {"Cl to 1 Si": 8, "Cl to 2 Rh": 6}}, "known_errors": ["Against 9 binding energies of H, O and small molecules on Ru, Rh and Ir, derived from measurements, the mean absolute error was 0.33 eV (29% of the mean size) in rev-vdW-DF2, 0.49 (43%) in r²SCAN+rVV10, 0.33 (29%) in optB88-vdW and 0.29 (25%) in RPBE. In rev-vdW-DF2, all of them were too strong. RPBE's error is mostly that of NH₃ and two alkanes, which it binds too weakly or not at all. In rev-vdW-DF2, 7 differences between them of over 0.2 eV (0.61 on average) were 25% off, and 100% had the right sign. So rev-vdW-DF2 missed our pass mark (0.2 eV and 25%, with differences under 50% off and 85% right in sign). Trends between faces are barely tested. No measured case had a halogen, a precursor or a large ligand, or was on Mo or a compound.", "That check is of clean faces. Among spectators only two values were checked, water's binding among O on Ru and CO's barrier to burning among O on Rh (with 0.44 of a layer, against the measured 0.5), and the mean absolute error was 0.18 eV (20% of the mean size) in rev-vdW-DF2, 0.33 (37%) in r²SCAN+rVV10, 0.18 (21%) in optB88-vdW and 0.27 (30%) in RPBE. These are too few for a pass.", "A lower arrangement may exist. A fragment that is no step's reactant has seldom had such a start.", "Of 161 random states and tops on covered faces, a search twice as long from another seed found one lower by over 0.1 eV for 29 (18%), by 1.12 eV at most, and only a higher one for 25. It found one for 1 of the 2 that had none.", "In 14 random cases with no spin in the narrower cells, VASP's r²SCAN+rVV10 gave the saddles' heights over their two ends within 0.008 eV of this program's on average (1.0% of their mean size), and 0.04 eV at worst."], "search": "The learned potential PET-MAD relaxed 56 starts, and then 48 changes to the lowest. The starts brought the free molecule down onto the layer or into a hole in it, or took its poses from the clean face, so a lower form may lie behind a barrier. Another learned potential relaxed the lowest again. DFT relaxed 6 of the proposed structures. The given state is from one that was taken from the path of a step.", "reaction": "Si3H8(g) → Si3H8*", "its_energy_eV": {"covered": {"rev-vdW-DF2": -0.69, "r²SCAN+rVV10": -0.83, "optB88-vdW": -0.56, "RPBE": 0.97, "range": "1.80 eV, 236% of their mean size (0.27 eV without RPBE)", "signs": "differ, but only by RPBE's"}, "clean": {"rev-vdW-DF2": -1.11, "r²SCAN+rVV10": -1.34, "optB88-vdW": -0.88, "RPBE": 0.18}}, "rise_from_the_clean_face_eV": {"rev-vdW-DF2": 0.42, "r²SCAN+rVV10": 0.52, "optB88-vdW": 0.32, "RPBE": 0.79, "range": "0.47 eV, 92% of their mean size (0.20 eV without RPBE)", "signs": "agree"}, "entrance": "PET-MAD pressed the molecule through the layer onto the slab and lifted it off in several ways, and DFT relaxed only the highest point of the lowest one or two, with the height of its centre held and springs that keep its bonds from stretching far, which can raise it. A point whose layer then moved by over 0.8 Å is passed over, so the easiest way in may be lower. It lay 1.9 Å from the slab, and at -0.16 eV against the free molecule in rev-vdW-DF2. So no clear barrier over the gas was seen, but the potential may hide one further in. The layer moved by up to 0.3 Å in that relaxation, so a point further in may lie higher.", "in_rev-vdW-DF2": {"bonded": "Si to 2 Rh; H to 1 Rh (×2)", "bonded_on_the_clean_face": "Si to 1 Rh and 1 Si; H to 1 Rh (×2); H to 1 Si (×2); Si to 1 Rh", "bonds_to_the_slab_Å": {"Si8–Rh(s)": [2.54, 2.58], "H10–Rh(s)": [1.64], "H11–Rh(s)": [1.71]}, "own_bonds_Å": {"Si1–H2": 1.5, "Si1–H3": 1.49, "Si1–H4": 1.49, "Si1–Si5": 2.35, "Si5–H6": 1.5, "Si5–H7": 1.49, "Si5–Si8": 2.39, "Si8–H9": 1.49, "Si8–H10": 1.76, "Si8–H11": 1.62}, "bader_charge_e": 0.42, "bader_charges_e": {"Si1": 2.05, "Si5": 1.4, "Si8": 1.43}, "work_function_eV": {"the_layer_alone": 6.07, "with_it": 5.68}, "wavenumbers_cm-1": "49 72 100 107 123 184 199 229 347 368 418 440 487 493 498 632 674 705 768 838 881 916 920 928 1374 1524 1689 2114 2133 2144 2167 2175 2183", "to_the_nearest_spectators_Å": ["H10–Cl(l) 2.54", "H7–Cl(l) 2.90", "Si8–Cl(l) 3.05"], "structure_Å": "Si1 0.00 0.00 4.95; H2 -0.05 0.64 6.30; H3 1.41 -0.38 4.64; H4 -0.87 -1.21 4.96; Si5 -0.86 1.60 3.46; H6 -2.24 1.95 3.93; H7 -0.03 2.83 3.42; Si8 -1.32 0.83 1.24; H9 -2.05 -0.46 1.30; H10 0.28 1.36 0.71; H11 -2.44 1.98 0.97; Rh(s) 0.18 0.87 -0.85; Rh(s) -2.44 1.95 -0.74; Cl(l) 2.42 1.24 2.08; Cl(l) 0.62 4.37 1.04; Cl(l) 0.28 -1.65 2.04"}, "doubts": ["Some of these results are doubtful; see the notes after them."], "notes_on_the_results": {"doubts": ["In rev-vdW-DF2 3 of 5 starts of Si3H8* on the clean face didn't stay as they were. The lowest of those became SiH3SiHSiH3* + H*, 0.37 eV below the given state, which may be short-lived.", "On PET-MAD 14 of 48 starts of Si3H8* on the clean face broke up, so it may split as it lands. Its state is only the lowest that stayed whole."]}, "run_times": ["a search for a fragment's layers with the learned potential PET-MAD (116 atoms): 2,883 s on 16 vCPUs (AMD EPYC).", "anneals by molecular dynamics, and relaxations with a learned potential, and not DFT (110 atoms): 41 s on one shared H100.", "relaxations with a learned potential, and not DFT, 2 runs (110 to 121 atoms): 1 s each on one shared H100.", "rev-vdW-DF2 relaxation of a slab in our DFT code, 10 runs (110 to 121 atoms): 100 to 983 s each on 16 vCPUs (AMD EPYC, Intel Xeon).", "rev-vdW-DF2 single point on a slab in our DFT code, with a search for lower electronic states, 5 runs (110 to 121 atoms): 65 to 649 s each on 16 vCPUs (AMD EPYC, Intel Xeon).", "a search for a fragment's poses with the learned potential PET-MAD (107 atoms): 366 s on 16 vCPUs (AMD EPYC).", "a search for a fragment's poses among spectators with the learned potential PET-MAD (121 atoms): 1,008 s on 16 vCPUs (Intel Xeon).", "r²SCAN+rVV10 single point on a slab in our DFT code, with a search for lower electronic states, 3 runs (110 to 121 atoms): 176 to 309 s each on 16 vCPUs (AMD EPYC, Intel Xeon).", "optB88-vdW single point on a slab in our DFT code, with a search for lower electronic states, 3 runs (110 to 121 atoms): 42 to 176 s each on 16 vCPUs (AMD EPYC, Intel Xeon).", "RPBE single point on a slab in our DFT code, with a search for lower electronic states, 3 runs (110 to 121 atoms): 29 to 48 s each on 16 vCPUs (AMD EPYC, Intel Xeon).", "rev-vdW-DF2 force constants of an adsorbate by finite differences in our DFT code, 2 runs (121 atoms): 1,144 to 1,751 s each on 16 vCPUs (Intel Xeon).", "rev-vdW-DF2 relaxation with a molecule's height held in our DFT code, with the learned potential PET-MAD choosing the steps (121 atoms): 495 s on 16 vCPUs (Intel Xeon)."]}